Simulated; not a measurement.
{"formula": "KH3Se2O8", "space_group": "P2_1/c", "property": "point defect", "of": {"defect": "F on O's site", "site": ["O", "4e", 0.3782, 0.2206, 0.8802]}, "method": {"name": "r²SCAN supercell at one k-point, searched from several starting structures in PBEsol, corrected for its size, and set against HSE06's band edges", "program": "VASP 6.6.1, with our DFT code for the band edges and the permittivity, and pydefect 0.10.1 for the correction", "known_error": "Twenty donors' levels were 0.15 eV from measured ones on average, but the seven deeper than 0.1 eV were 0.4 off and the worst 1.4, and localised holes were up to 0.8 eV too deep; formation energies were 0.5 eV off for Schottky and Frenkel pairs, nearly all in halides, and a like calculation of neutral oxygen vacancies was 0.8 eV off."}, "notes": ["The remaining notes are on the crystal's structure and ground state.", "The gap in r²SCAN is typically 20 to 30% too narrow, by our tests."], "caution": "Some of these results are doubtful; see the notes after them.", "structure": {"cell": {"a": 7.87, "b": 11.998, "c": 8.688, "beta": 111.07}, "sites": [["K", "4e", 0.1343, 0.2473, 0.0471], ["H", "4e", 0.2288, 0.5744, 0.4996], ["H", "4e", 0.2602, 0.6254, 0.8465], ["H", "4e", 0.3504, 0.571, 0.2029], ["Se", "4e", 0.0564, 0.4996, 0.2549], ["Se", "4e", 0.4315, 0.7163, 0.0763], ["O", "4e", 0.0485, 0.62, 0.7645], ["O", "4e", 0.0697, 0.1095, 0.278], ["O", "4e", 0.192, 0.0041, 0.649], ["O", "4e", 0.1933, 0.4964, 0.4625], ["O", "4e", 0.2497, 0.7098, 0.5442], ["O", "4e", 0.3782, 0.2206, 0.8802], ["O", "4e", 0.3975, 0.6345, 0.9066], ["O", "4e", 0.46, 0.626, 0.2347]], "relaxed_in": "r²SCAN", "starting_structure": "a measured one from the Crystallography Open Database"}, "values": {"host_band_gap_eV": 5.83, "stable_charges": [1, 0, -1], "transition_levels": [{"charges": "+1/0", "above_valence_band_eV": null, "below_conduction_band_eV": null}, {"charges": "0/-1", "above_valence_band_eV": 2.8, "below_conduction_band_eV": 3.03, "kind": "hole localised at the defect"}], "formation_energy_with_fermi_level_at_valence_band_top_eV": {"+1": -1.7, "0": 0.89, "-1": 3.69}, "formation_energy_with_fermi_level_in_mid_gap_eV": 0.78, "growth_for_these_energies": {"chemical_potentials_from_elements_at_0_K_eV": {"F": -1.85, "O": 0.0}, "in_equilibrium_with": ["solid SeO₂ from the Materials Project", "solid (H₃O)HSeO₄ from the Materials Project", "solid (H₃O)F from the Materials Project"]}, "unpaired_electrons": {"+1": 0, "0": 1, "-1": 0}}, "ground_state": {"method": "r²SCAN", "program": "our DFT code", "energy_above_hull_meV_per_atom": 2, "magnetic_order": "none"}, "notes_on_the_results": {"notes": ["Charges from +1 to −1 were calculated, in a supercell of 112 atoms whose images lie 9.4 Å apart. There, at one mean-value k-point, away from Γ, VASP relaxed twelve defect structures with PBEsol, and then, with r²SCAN, the best at each charge that the defect held. A relaxation stops, often at its first step in the second functional, once it is predicted to gain under 4 meV more in the first or 8 meV in the second, and that gain is counted. One that runs out of steps may have up to 50 meV left. The size correction (after Kumagai and Oba) uses a static permittivity of 4.6 to 5.8 by axis. Of three sites it is on the one that is lowest at a charge of +1, by 0.04 and 0.05 eV in PBEsol. Its other charges were started only there, and on another site its levels may differ. Of the eight sites that O has, only three were calculated.", "Aligned by the mean electrostatic potential, HSE06's valence-band top lies 0.84 eV below r²SCAN's, and its conduction-band bottom 0.51 eV above r²SCAN's, whose gap is 4.48 eV with the supercell's settings. Unless it is said below, a deep level stays put while those edges move, so its depth changes by that edge's shift.", "The level (+1/0) isn't settled, since if the localised hole comes out too deep, it comes out too near the valence band. The crossing (+1/−1) doesn't depend on that, and lies 2.69 eV above the valence-band top. At the level (0/−1) the hole is localised on and around one F (one with 2 K and 1 Se neighbours). Its energy is taken from the orbital that it empties, in the distorted cell with that orbital filled, since r²SCAN would spread it out, and moves with the valence-band top from r²SCAN to HSE06. In our tests holes that spread this far over their neighbours came out 0.2 to 0.3 eV too deep in a cell of the usual size.", "At a charge of +1, it has 1 Se at 1.75 Å, where O had 1 Se at 1.60 Å. At a charge of −1, it has 1 Se at 1.96 Å and 2 K at 2.53 to 2.61 Å, where O had 1 Se at 1.60 Å, and lies 0.6 Å off the site, and one H atom has moved 1.0 Å off its site. At a charge of 0 the defect has the localised hole. 29% of its orbital is on one F, with 28% on one Se and 27% on one O nearby. The F's bond to Se, of 1.96 Å, shortens by 0.04 Å, and its 2 bonds to K, of 2.53 to 2.61 Å, lengthen by 0.09 Å. A bond forms between one H and one O, which close from 1.69 to 1.20 Å.", "By these energies the crystal can't form from H₂ and O₂ at 1000 K and 1 bar (−0.71 eV for H and −1.10 eV for O), so the growth that needs the least of those gases is taken, whether or not it is the best.", "The following capture's numbers are only for information, and aren't settled, since the carrier is loosely trapped, and in GaN such a one's emission came out 0.8 eV too low. At a charge of 0 the defect can capture an electron from the conduction-band bottom, which frees 3.03 eV. The atoms then move, by 4.8 amu^½ Å in mass-weighted distance, and give 1.92 eV to phonons, so the emission peaks at 1.11 eV. Of that relaxation, 0.41 eV is the correction for the cell's size, mostly for the ions' polarisation beyond it. The motion and its forces are only those within the cell. By the forces that set off that motion, the phonons' mean energy is 105 meV, and so the Huang–Rhys factor is 18. That makes the band 1.06 eV wide at half its height in the cold, and 1.08 eV at 300 K. The two states' parabolas cross 0.16 eV up, which is the classical barrier to capture without light. Any error in HSE06's gap passes into these energies.", "By this method a hole also traps itself in the perfect crystal, by 1.46 eV, so no more than the rest of its depth binds it to the defect.", "These numbers aren't settled, and are only for information. Counted from the valence-band top, the runs put the level (+1/0) at 2.59 eV.", "With the Fermi level less than 1.70 eV above the valence-band top, or less than 2.14 eV below the conduction-band bottom, its energy is below zero, so it would form until it had pushed the Fermi level back.", "The charge 0 is stable by only 0.10 eV, which is within this method's error, so it may not be stable at all. Only the nearest neighbours are listed, so longer bonds may be left out. HSE06 often makes so wide a gap too narrow, by a few tenths of an eV or, in the widest, by over 2 eV, so levels may lie further from one edge or both than is given, and one just inside the true gap may be missed. The edges' error also passes into the formation energies of charged states, and of those with a shallow or localised carrier."]}, "run_times": {"this_property": ["Our DFT code, r²SCAN single point (56 atoms, 12 k-points): 16 s on 16 vCPUs (Intel Xeon).", "Our DFT code, HSE06 single point with band energies (56 atoms, 8 k-points, bands at 1 k-point): 4.1 min on 32 vCPUs (Intel Xeon).", "Our DFT code, r²SCAN single point with band energies (56 atoms, 24 k-points, bands at 4 k-points): 23 s on 16 vCPUs (Intel Xeon).", "Our DFT code, r²SCAN DFPT Γ-point phonons, permittivity and Born charges with their ground state (56 atoms, 12 k-points, further k-points of its own for the field's response): 4.4 min on 16 vCPUs (Intel Xeon).", "pydefect, finite-size charge corrections, 16 runs: 2 to 9 s each on 4 vCPUs, summing to 62 s.", "Its runs, timed or not, include those on the perfect crystal, and any on an element, but not those behind its hull of competing phases."]}}